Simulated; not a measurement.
{"formula": "RbPbPS4", "space_group": "P2_12_12_1", "property": "Seebeck coefficient against doping and temperature", "of": {"carriers": "holes"}, "method": {"name": "Boltzmann equation at a constant relaxation time, on HSE06's bands with spin–orbit coupling, as our own script fitted them to its levels and r²SCAN's", "program": "The DFT code and BoltzTraP2 26.3.1", "known_error": "In our only tests with gaps over 1 eV in r²SCAN, on three oxides and TiCoSb, whose gaps reach 2.2 eV, it fell short of all 14 measured coefficients, typically by a third. Our checks add no k-points between the lines that a note describes, so a value can occasionally be off by several times what they show, above all where many bands cross near an edge, as in a supercell."}, "notes": ["Each mass is that of one parabolic band with as many holes and the same conductivity or Seebeck coefficient.", "While one sign of carrier conducts, the coefficient depends on how the relaxation time changes with energy, and not on its length. The second set of values has scattering in proportion to the density of states, which in doped crystals missed measurements by more, nearly always falling short, and sometimes had the wrong sign.", "Doping only moves the Fermi level in the static crystal's bands, which is crude at 10²¹ per cm³. Phonon drag and polarons are left out, and whether the crystal can be so doped or so heated isn't calculated.", "The remaining notes are on the crystal's structure and ground state.", "The gap in r²SCAN+rVV10 is typically 20 to 30% too narrow, by our tests.", "With spin–orbit coupling a gap in r²SCAN+rVV10 is usually too narrow, so it needn't be nearer the real one than the gap without."], "caution": "Some of these results are doubtful; see the notes after them.", "values": {"net_doping_per_cm3": [1e+18, 1e+19, 1e+20, 1e+21], "seebeck_coefficient_microvolt_per_K": {"300 K": [699, 500, 303, 110], "600 K": [755, 556, 358, 160], "900 K": [789, 591, 392, 195]}, "seebeck_coefficient_with_scattering_by_density_of_states_microvolt_per_K": {"300 K": [671, 473, 278, 93], "600 K": [736, 538, 340, 144], "900 K": [774, 576, 378, 182]}, "seebeck_coefficient_by_axis_microvolt_per_K": {"a": {"300 K": [684, 485, 288, 98], "600 K": [735, 537, 338, 137], "900 K": [763, 564, 366, 165]}, "b": {"300 K": [704, 506, 308, 112], "600 K": [761, 562, 364, 167], "900 K": [797, 599, 400, 204]}, "c": {"300 K": [null, null, null, null], "600 K": [null, null, null, null], "900 K": [null, null, null, null]}}, "conductivity_over_relaxation_time_1e18_per_ohm_m_s": {"300 K": [0.01, 0.1, 1.0, 9.4], "600 K": [0.0084, 0.084, 0.83, 7.6], "900 K": [0.007, 0.07, 0.7, 6.5]}, "conductivity_over_relaxation_time_by_axis_1e18_per_ohm_m_s": {"a": {"300 K": [0.0089, 0.089, 0.87, 7.2], "600 K": [0.0064, 0.064, 0.63, 5.4], "900 K": [0.0048, 0.048, 0.48, 4.2]}, "b": {"300 K": [0.021, 0.21, 2.1, 20], "600 K": [0.018, 0.18, 1.8, 17], "900 K": [0.016, 0.16, 1.6, 15]}, "c": {"300 K": [null, null, null, null], "600 K": [null, null, null, null], "900 K": [null, null, null, null]}}, "fermi_level_below_the_valence_band_top_eV": {"300 K": [-0.15, -0.09, -0.03, 0.06], "600 K": [-0.35, -0.23, -0.11, 0.03], "900 K": [-0.57, -0.39, -0.21, -0.01]}, "conductivity_mass_in_electron_masses": {"300 K": [2.8, 2.8, 2.8, 3.0], "600 K": [3.4, 3.4, 3.4, 3.7], "900 K": [4.0, 4.0, 4.0, 4.4]}, "seebeck_mass_in_electron_masses": {"300 K": [4.9, 4.9, 4.8, 4.0], "600 K": [3.8, 3.8, 3.7, 3.4], "900 K": [3.3, 3.3, 3.3, 3.1]}, "highest_power_factor_over_relaxation_time_1e10_W_per_m_K2_s": {"300 K": 14, "600 K": 20, "900 K": 25}, "doping_at_that_power_factor_per_cm3": {"300 K": 5e+20, "600 K": 7e+20, "900 K": 1e+21}, "seebeck_coefficient_at_that_power_factor_microvolt_per_K": {"300 K": 174, "600 K": 186, "900 K": 195}, "gap_of_these_bands_eV": 2.87}, "structure": {"cell": {"a": 6.435, "b": 6.712, "c": 17.191}, "sites": [["Rb", "4a", 0.0114, 0.0045, 0.0423], ["Pb", "4a", 0.2117, 0.5262, 0.7302], ["P", "4a", 0.2191, 0.0114, 0.3476], ["S", "4a", 0.0438, 0.5062, 0.0866], ["S", "4a", 0.098, 0.7502, 0.8745], ["S", "4a", 0.1114, 0.2411, 0.8675], ["S", "4a", 0.1511, 0.0336, 0.2304]], "relaxed_in": "r²SCAN+rVV10", "starting_structure": "a measured one from the Crystallography Open Database"}, "ground_state": {"method": "r²SCAN+rVV10", "program": "dft", "energy_above_hull_meV_per_atom": 0, "magnetic_order": "none"}, "notes_on_the_results": {"notes": ["The bands are r²SCAN's, corrected by a fit to HSE06's own levels at 34 k-points. Near the edges the fit misses a point that is left out of it by about 7 meV, on average.", "The bands have a gap of 2.87 eV, against a gap of 2.41 eV in r²SCAN with spin–orbit coupling.", "The sums count the calculated bands' states within 1.2 eV of the band edges, with BoltzTraP2's limit on the Fermi function's argument (fd._FD_XMAX) set to 60. For the second set, our script finds the mean squared velocity at each energy in bins of 0.005 meV, on up to eight randomly shifted k-meshes.", "BoltzTraP2 interpolated the bands from 342 k-points that symmetry leaves distinct, and misses further points near the edges by about 2 meV. The crystal's lattice planes lie up to 17.2 Å apart, so each k-point near a band edge was put on a line of 16 across the zone, at right angles to those planes. As a check, the sums were repeated with lines of half as many, and with a Fourier series that is smoother from one line to the next, each time with other random shifts. That changes the given tables of Seebeck coefficients and conductivities by 2% or less, with a coefficient's size taken as at least 86 μV/K and at most 500. Any that it changes by over 5%, or doesn't give, is null, as is an axis's coefficient wherever its conductivity is. So is any mass or power factor that rests on one, or itself changes by over 10%, or whose best doping isn't settled.", "The values without an axis are for grains of all orientations side by side. It can conduct under 5% as well along c as it does at best, so the coefficient there is of little use.", "The highest power factor is sought among the dopings of 10¹⁷ to 10²¹ per cm³ that give the coefficient the carriers' own sign, and leave the Fermi level within 0.5 eV of the gap. At 900 K it is still rising at one of those limits."]}, "run_times": {"this_property": ["r²SCAN single point (28 atoms, 18 k-points): 22 s on 4 vCPUs (AMD EPYC).", "r²SCAN single point (28 atoms, 60 k-points): 22 s on 16 vCPUs (AMD EPYC).", "r²SCAN single point with band energies, 3 runs (28 atoms, 18 k-points): from 20 s (bands at 10 k-points) to 28 s (bands at 37 k-points) on 16 vCPUs (AMD EPYC), summing to 73 s.", "r²SCAN+SOC single point with band energies, 5 runs (28 atoms, 18 k-points): from 24 s (bands at 4 k-points) to 4.6 min (bands at 70 k-points) on 16 vCPUs, summing to 9.3 min.", "Gaussian-process model of a hybrid's correction to the bands, 3 runs: 1 to 3 s each on 4 vCPUs (AMD EPYC), summing to 5 s.", "HSE06+SOC single point with band energies, 5 runs (28 atoms, 9 k-points, bands at 6 k-points, light settings): 4.6 to 7.3 min each on 32 vCPUs (Intel Xeon), summing to 28 min.", "r²SCAN+SOC single point with band energies, 4 runs (28 atoms, 18 k-points, bands at 58 k-points): 2.4 to 7.2 min each on 16 vCPUs (Intel Xeon), summing to 19 min.", "BoltzTraP2, band interpolation and Boltzmann transport, 3 runs (28 atoms, 48 bands): from 31 s (185 irreducible k-points) to 57 s (342 irreducible k-points) on 4 vCPUs (AMD EPYC), summing to 2.1 min.", "Together these used 23 vCPU-hours."]}}